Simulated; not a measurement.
{"film": "Ru", "face": "Ru(0001)", "precursor": "Ru(tmm)(CO)3", "co_reactants": ["(CH3)3CNH2"], "abbreviations": {"tmm": "trimethylenemethane, C4H6"}, "about": "A calculated cycle of thermal atomic layer deposition (ALD), in growth on one face of the film itself, so it says nothing of nucleation on another material. Its values are calculated, and use a measurement only where they say so. The precursor and the process may never have been tried, and volatility wasn't calculated. * marks an adsorbed species, (g) a gas and (s) a solid. Formulas show which atoms are joined, and no multiple bonds.", "caveat": "In rev-vdW-DF2's tests of this slab with Cl, CO and an adatom, a finer k-mesh than the energies' moved an energy of adsorption by up to 0.01 eV (0.5%), a wider cell (where the site was the same) by 0.01 eV (0.6%), and more held layers by 0.07 eV (3.3%), where the percentages are of those energies' mean size.", "series": ["Thermal ALD on Ru(0001) with (CH3)3CNH2, in which the metal's precursor changes", "Thermal ALD on Ru(0001) from Ru(tmm)(CO)3, in which the co-reactant changes", "Thermal ALD from Ru(tmm)(CO)3 and (CH3)3CNH2, in which the film or its face changes"], "conditions": "Ru(tmm)(CO)3 at 10 Pa for 2 s, then (CH3)3CNH2 at 100 Pa for 10 s, each followed by 5 s in vacuum.", "method": {"slab": "The slab was cut from the crystal at rev-vdW-DF2's lattice (a = 2.711, c = 4.276 Å), and is 6.4 Å thick, with its lowest 50% of atoms held.", "dft": "Plane-wave PAW DFT in our DFT code. Each adsorbed fragment and each step was calculated alone on a slab about 11 to 14 Å wide. Learned potentials proposed poses and paths, and rev-vdW-DF2 gave the structures and the adsorbates' harmonic vibrations. r²SCAN+rVV10, optB88-vdW and RPBE are single points on those. optB88-vdW is close kin to rev-vdW-DF2, so their agreement shows little. RPBE has no dispersion, and can leave a molecule unbound on those structures, which acts as a false barrier to its landing, so its kinetics means little for bulky precursors.", "network": "The steps were listed by rule: the loss of each ligand, the scissions of small fragments, chosen transfers of H and of ligands, and the ways to volatile products. A step outside that list may be faster. A metal complex or silane that any of our cycles doses is taken only in the pose in which it lands, even where a step makes it on the face. Some have a form that is lower by 0.2 to about 2 eV, so such a step can be far too slow. A larger ligand breaks down only by the one or two routes that a rough search with the learned potential PET-MAD found easiest, and takes H in one order. That choice matters: for one Ru precursor, adding other cycles' carbon fragments cut the growth 7 to 600 times, and the precursor's own deposition thousands of times.", "rates": "Harmonic transition-state theory, on the adsorbates' own modes less a saddle's lowest, with those under 50 cm⁻¹ raised to that, and ideal gases with their full entropy. There's no tunnelling, and equivalent paths count once. Diffusion and a molecule's landing in its adsorbed state are assumed to have no barrier. An atom joins or leaves a solid, with no barrier, as a bare adatom. On a flat face a lone one usually lies well above the solid, so the last ligand may leave more easily at a real step or island. A metal atom can also do so with one of the face's O, as at a kink, and in a further run with one halogen. Either can give etching, which may or may not be real. Where DFT's layers of a compound film's own elements, or of Al or Zn, gather into islands, atoms also pass straight between those and the solids, which can speed etching as well as growth, though a step's values are a lone adatom's. Other atoms first have to leave theirs.", "simulation": "Our own mean-field rate equations, with 15 sites a nm² and nothing fitted to measurements, ran from the clean face for up to 100 cycles. Residues can go on building up for thousands, so even a growth that isn't marked as still changing may later fall, or stop. By-products never return, one with a metal, Si or B but no C or H leaves no faster than its vapour pressure in that functional allows (where it isn't also a reactant, and the calculated solids and 100 Pa of O2 can make it up; RPBE's is often many powers of ten above the others', and can give false etching), and the face keeps its structure. In a cycle, residues stay on top and block the face, and a solid that their chemical potentials favour is only noted. The precursor was also run by itself, on the steps that all its cycles on this face share, and once more with its metal's carbides, nitrides, oxides and phosphides free to grow and one atomic layer of the film within reach. Any carbon of its own can also become graphite, with no barrier, in a third such run, and in no other. In those three its own O, and its N except on a nitride, are crowded as its other fragments are. No other solid has a surface of its own, so the model can miss the growth of an oxide that ends a real window. The cycles ended sooner only where they repeated exactly, or were very slow to integrate. Any others are marked as still changing if their deposit varied by over 5% plus 0.005 atoms a nm² in the last 30, unless they swing. A swing's mean can depend on the time steps. Bare foreign adatoms that are under 1e-20 a site name no solid, unless the face also holds islands of them, or bare carbon chains.", "crowding": "A fragment's binding weakens as in DFT's layers of it, or of one with the same two or more atoms other than H, and steeply beyond the densest, which a small cell can make too sharp for a large ligand. Any other, and NH3, is raised by the layer's spreading pressure times its van der Waals footprint, and if it's volatile by at most its binding. Any attraction in DFT's layers is left out, unless single atoms gather into islands. A gas with a calculated vapour pressure counts as volatile above 1e-4 Pa, a sharp switch that can itself start or stop the growth. Only this cycle's own layers lend their curves, so another cycle on this face may crowd the same fragment differently. A molecule that may lie on top of the layer takes almost no room, so one that evaporates slowly can pile up past a layer. A metal complex's saddle is raised as its reactants are, and any other by the mean of its two sides. There are no hydrogen bonds between unlike species, so NH3 and H2O are hindered too much. In 5678 of our rev-vdW-DF2 calculations of a fragment or a saddle in a layer of another, made after this rule was chosen, the mean rise was 0.52 eV, and 0.80 eV by this rule, whose mean error was 0.50 eV (77% of the rises' mean size). 40% of those layers were of O, CO, Cl or F, and 75% on pure metals. A full layer can jam, since a step's products need their whole size in it, which can give a false lack of growth. Growth can be very sensitive to those sizes: making one residue 7% smaller cut one cycle's a hundredfold, and giving fragments that differ only in H their own sizes, in place of one, moved some onsets by over 200 K, in several functionals alike. The model also assumes that H crowds only H, that bare metal atoms crowd only each other, that a co-reactant's own O, N, halogen, Si, B, Al or Zn species crowd only each other (but for O beside a halide or oxide precursor), and that all the rest crowd each other. In DFT's layers those groups do crowd each other. The assumption stands in for a real layer's defects and for reactions on top of it, so the groups' amounts can add up to more than a real face holds. One further run has a single group. Where a layer was calculated in two cells, and its lone fragment binds more strongly in the wider one than in the narrower, that gain is left out, as is any smaller repulsion."}, "checks_against_measurements": ["This model missed our pass mark against published processes (70% of each outcome right, and temperatures within 50 K, better than guessing their median and 75% in order). So did an earlier version, whose cases guided its changes. It ran at its own doses, on flat faces, and is fitted to no case, but wasn't built blind to any. Growth counted, self-limited or not, at any temperature that the paper tried, unless one foreign solid stayed favoured. The figures are rev-vdW-DF2's. Its new cases are too few for a pass. Of 6 processes that grew the metal, it grew it in 3, but all of those are just old cases with one more dose. In 6 that grew an oxide or a nitride, it grew no metal, but nothing else either. For 7 precursors, its temperatures of decomposition were a mean 219 K from the published ones (42% of the absolute temperature; +162 K with its sign), or 120 K (23%; +40 K) if their carbon can become graphite, against 85 K for guessing their median. Many of the published ones are only upper bounds, and one is disputed. On the old cases, which are no test of the changes, it grew the metal in 19 of the 24 that did (RPBE in 4, and rev-vdW-DF2 in 2 if every adsorbate crowds every other), and wrongly in 3 of the 11 that didn't. It was off by 78 K (16%; +58 K) in 18 lowest reported temperatures of growth, against 47 K for guessing, and by 267 K (50%; +255 K) in 8 of decomposition, or 126 K (24%; +37 K) with graphite, against 86 K. Temperatures outside 50 to 650 °C count as those ends, and without graphite 9 of the 15 precursors didn't decompose below 650 °C. Most of the processes that grew the metal burn the ligands of Ru, Rh or Ir, and none confirms the model's growth from a chloride, or of a silicide or an aluminide.", "Against the tabulated enthalpies of 26 whole reactions of 12 precursors (halides, carbonyls and RuO₄), for each molecule of precursor, the mean absolute error was 1.57 eV (47% of the mean size) in rev-vdW-DF2, 1.59 (47%) in r²SCAN+rVV10, 1.94 (57%) in optB88-vdW and 1.76 (52%) in RPBE. Every one was too far uphill in every method, so the methods' spread doesn't show this error. VASP repeated three of them in all but RPBE, and was a further 0.05 to 0.36 eV uphill (2% to 13% of the error). In rev-vdW-DF2, 93 differences between them of over 0.3 eV (5.1 on average) were 15% off, and 95% had the right sign. So rev-vdW-DF2 missed our pass mark (0.5 eV and 15%). For 3 that burn two precursors' ligands, the mean absolute error was 5.53 eV (8.9% of the mean size) in rev-vdW-DF2, 4.46 (7.1%) in r²SCAN+rVV10, 5.67 (9.1%) in optB88-vdW and 4.88 (7.8%) in RPBE. So rev-vdW-DF2 missed our pass mark (the same).", "Against 15 barriers of small molecules on Ru, Rh, Ir and NiAl, derived from measurements (three are those of functionals that match molecular beams, one of them RPBE), the mean absolute error was 0.41 eV (46% of the mean size) in rev-vdW-DF2, 0.50 (55%) in r²SCAN+rVV10, 0.35 (39%) in optB88-vdW and 0.16 (18%) in RPBE. On average rev-vdW-DF2 put the 7 from the gas 0.56 eV (77%) too low, the 5 splittings on the surface 0.29 eV (31%) too low and the 3 recombinations 0.28 eV (22%) too high. In rev-vdW-DF2, 29 differences between them of over 0.2 eV (0.87 on average) were 58% off, and 86% had the right sign. So rev-vdW-DF2 missed our pass mark (0.2 eV and 25%, with differences under 50% off and 85% right in sign). RPBE met it. Trends between faces are barely tested. No measured case had a halogen, a precursor or a large ligand, or was on Mo or a silicide.", "Against 9 binding energies of H, O and small molecules on Ru, Rh and Ir, derived from measurements, the mean absolute error was 0.33 eV (29% of the mean size) in rev-vdW-DF2, 0.49 (43%) in r²SCAN+rVV10, 0.33 (29%) in optB88-vdW and 0.29 (25%) in RPBE. In rev-vdW-DF2, all of them were too strong. RPBE's error is mostly that of NH₃ and two alkanes, which it binds too weakly or not at all. In rev-vdW-DF2, 7 differences between them of over 0.2 eV (0.61 on average) were 25% off, and 100% had the right sign. So rev-vdW-DF2 missed our pass mark (0.2 eV and 25%, with differences under 50% off and 85% right in sign). Trends between faces are barely tested. No measured case had a halogen, a precursor or a large ligand, or was on Mo or a compound."], "this_network": {"fragments": 89, "steps": {"with a saddle": 141, "with no saddle on their lowest proposed path": 2, "with an estimated top": 2}, "layers": 17}, "how_steps_are_given": "Each functional's list is the reaction energy and the barrier (electronic, in eV), and log10 of the rate constant per second at 200, 300 and 400 °C. All are for the bare face, and count from reactants that lie apart, so crowding changes them. A rate is the constant times each reactant's coverage, and a landing's is for one site at its dose's pressure. The bonds and the prefactor are rev-vdW-DF2's, and the prefactor goes with the electronic barrier at 300 °C. The lists of fastest steps rank only scissions, chosen transfers and desorption, and not additions or most other reverse steps, which may be faster.", "cycle": {"simulation": "rev-vdW-DF2's at 375 °C", "outcome": "unlimited growth, with solid C favoured; the precursor by itself deposits more if its residues can form RuC (which is unstable to its elements at 300 °C, and so stands for an impure film)", "its last cycle's balance for each Ru atom, to two figures, without traces but with side reactions, which an endless supply of gas can make huge": "Ru(tmm)(CO)3(g) → Ru(s) + 2 C2H2(g) + 3 CO(g) + H2(g)", "route": "One closed route along that cycle's net flows, for one unit of Ru. Others run beside it, so its net reaction needn't be the balance. On balance this route takes up no (CH3)3CNH2.", "net": {"reaction": "Ru(tmm)(CO)3(g) → Ru(s) + 2 C2H2(g) + 3 CO(g) + H2(g)", "electronic energy, and free energy at 200, 300 and 400 °C with each gas at 1 bar, in eV": {"rev-vdW-DF2": [6.99, 2.92, 2.18, 1.44], "r²SCAN+rVV10": [7.49, 3.42, 2.68, 1.94], "optB88-vdW": [6.82, 2.74, 2.0, 1.26], "RPBE": [6.42, 2.35, 1.61, 0.87]}, "agreement": "The functionals agree on the sign at 300 °C, where they differ by up to 1.07 eV, or 51% of its mean size.", "by_other_methods": {"about": "Enthalpy at 298 K, partly from measurement. The gases and the solid's free atoms are in each method, in Gaussians, with rev-vdW-DF2's vibrations. The atoms condense by their elements' measured enthalpies of sublimation (CRC Handbook, 2000), and a compound forms from its elements in rev-vdW-DF2. It has no spin–orbit coupling, whose lowering of a heavy atom would put deposition further downhill. No rate or simulation uses it. Against the tabulated enthalpies of 12 reductions of gaseous halides and oxides by H₂, the mean absolute error was 0.46 eV (20% of the mean size) in ωB97M-V, 0.55 (23%) in ωB97M(2) and 0.35 (15%) in CCSD(T). So ωB97M-V missed our pass mark (0.5 eV and 15%). On the 26 reactions by which the slabs' methods were checked, the mean absolute error was 0.72 eV (21% of the mean size) in ωB97M-V, 0.85 (25%) in ωB97M(2) and 0.32 (9.4%) in CCSD(T). On the 3 that burn ligands, the mean absolute error was 1.68 eV (2.7% of the mean size) in ωB97M-V, 1.68 (2.7%) in ωB97M(2) and 0.32 (2.1%) in CCSD(T) (on the 1 that gave a value). No scored case had Rh or Ir.", "enthalpy_at_25_°C_eV": {"CCSD(T)": 5.39, "ωB97M-V": 5.01, "ωB97M(2)": 5.89}}}, "doses": [{"dose": "Ru(tmm)(CO)3", "sum": "Ru(tmm)(CO)3(g) → Ru(s) + 2 C2H2(g) + 3 CO(g) + H2(g)", "steps": [{"step": "Ru(tmm)(CO)3(g) → Ru(tmm)(CO)3*", "rev-vdW-DF2": [-3.4, 0.0, 3.7, 3.7, 3.6], "r²SCAN+rVV10": [-4.0, 0.0, 3.7, 3.7, 3.6], "optB88-vdW": [-3.22, 0.0, 3.7, 3.7, 3.6], "RPBE": [-1.07, 0.0, 3.7, 3.7, 3.6]}, {"step": "Ru(tmm)(CO)3* → Ru(tmm)(CO)2* + CO*", "rev-vdW-DF2": [-0.79, 0.26, 9.1, 9.7, 10.1], "r²SCAN+rVV10": [-0.8, 0.28, 8.9, 9.4, 9.9], "optB88-vdW": [-0.86, 0.24, 9.4, 9.9, 10.2], "RPBE": [-0.97, 0.3, 8.7, 9.3, 9.8], "bonds_at_the_saddle": "Ru–C 2.22 Å", "log10_prefactor": 11.9}, {"step": "Ru(tmm)(CO)2* → Ru(tmm)(CO)* + CO*", "rev-vdW-DF2": [-0.39, 0.41, 9.2, 9.9, 10.4], "r²SCAN+rVV10": [-0.47, 0.44, 8.8, 9.6, 10.2], "optB88-vdW": [-0.28, 0.43, 9.0, 9.7, 10.3], "RPBE": [-0.26, 0.42, 9.1, 9.8, 10.4], "bonds_at_the_saddle": "Ru–C 3.21 Å", "log10_prefactor": 13.5}, {"step": "Ru(tmm)(CO)* → Ru(tmm)* + CO*", "rev-vdW-DF2": [0.23, 0.48, 7.5, 8.4, 9.1], "r²SCAN+rVV10": [0.2, 0.53, 6.9, 8.0, 8.7], "optB88-vdW": [0.21, 0.4, 8.3, 9.1, 9.7], "RPBE": [0.16, 0.44, 7.9, 8.8, 9.4], "bonds_at_the_saddle": "Ru–C 2.69 Å", "log10_prefactor": 12.6}, {"step": "Ru(tmm)* → Ru(CH2C(CH)CH2)* + H*", "rev-vdW-DF2": [-0.4, 0.43, 9.2, 9.9, 10.4], "r²SCAN+rVV10": [-0.4, 0.48, 8.7, 9.4, 10.0], "optB88-vdW": [-0.44, 0.43, 9.2, 9.9, 10.4], "RPBE": [-0.4, 0.38, 9.7, 10.3, 10.7], "bonds_at_the_saddle": "C–H 1.57 Å", "log10_prefactor": 13.7}, {"step": "Ru(CH2C(CH)CH2)* → Ru* + CH2C(CH)CH2*", "rev-vdW-DF2": [0.27, 0.71, 5.8, 7.1, 8.0], "r²SCAN+rVV10": [0.29, 0.79, 5.0, 6.4, 7.4], "optB88-vdW": [0.32, 0.73, 5.6, 6.9, 7.9], "RPBE": [0.28, 0.73, 5.6, 7.0, 7.9], "bonds_at_the_saddle": "Ru–C 2.71 Å", "log10_prefactor": 13.4}, {"step": "CH2C(CH)CH2* → CH2C(C)CH2* + H*", "rev-vdW-DF2": [-0.33, 0.27, 11.1, 11.5, 11.8], "r²SCAN+rVV10": [-0.38, 0.26, 11.2, 11.6, 11.8], "optB88-vdW": [-0.29, 0.3, 10.7, 11.2, 11.5], "RPBE": [-0.29, 0.3, 10.7, 11.2, 11.5], "bonds_at_the_saddle": "C–H 1.59 Å", "log10_prefactor": 13.8}, {"step": "CH2C(C)CH2* → CH2C(C)CH* + H*", "rev-vdW-DF2": [0.1, 0.64, 7.6, 8.6, 9.3], "r²SCAN+rVV10": [0.06, 0.63, 7.7, 8.7, 9.4], "optB88-vdW": [0.21, 0.74, 6.5, 7.7, 8.5], "RPBE": [0.19, 0.72, 6.8, 7.9, 8.7], "bonds_at_the_saddle": "C–H 1.65 Å", "log10_prefactor": 14.2}, {"step": "CH2C(C)CH* → CH2CC* + CH*", "rev-vdW-DF2": [-0.5, 0.8, 5.6, 7.0, 8.0], "r²SCAN+rVV10": [-0.6, 0.85, 5.0, 6.5, 7.6], "optB88-vdW": [-0.48, 0.77, 5.9, 7.2, 8.2], "RPBE": [-0.49, 0.66, 7.0, 8.2, 9.0], "bonds_at_the_saddle": "C–C 1.87 Å", "log10_prefactor": 14.0}, {"step": "CH2CC* → CH2C* + C*", "rev-vdW-DF2": [-0.57, 1.02, 2.2, 4.1, 5.4], "r²SCAN+rVV10": [-0.69, 1.01, 2.3, 4.1, 5.4], "optB88-vdW": [-0.57, 1.03, 2.1, 4.0, 5.3], "RPBE": [-0.53, 1.03, 2.1, 4.0, 5.3], "bonds_at_the_saddle": "C–C 2.02 Å", "log10_prefactor": 13.1}, {"step": "CH2C* → CHC* + H*", "rev-vdW-DF2": [-0.1, 0.81, 6.2, 7.5, 8.4], "r²SCAN+rVV10": [-0.18, 0.77, 6.6, 7.8, 8.7], "optB88-vdW": [0.03, 0.94, 4.8, 6.3, 7.4], "RPBE": [0.05, 0.93, 4.9, 6.4, 7.4], "bonds_at_the_saddle": "C–H 1.48 Å", "log10_prefactor": 14.6}, {"step": "CO* → CO(g)", "times": "3", "rev-vdW-DF2": [2.03, 2.03, -5.3, -1.7, 0.8], "r²SCAN+rVV10": [2.22, 2.22, -7.3, -3.4, -0.6], "optB88-vdW": [1.99, 1.99, -4.8, -1.3, 1.1], "RPBE": [1.65, 1.65, -1.2, 1.7, 3.7], "log10_prefactor": 16.2}, {"step": "CH* + C* → CHC*", "rev-vdW-DF2": [0.3, 1.35, -1.4, 1.1, 2.9], "r²SCAN+rVV10": [0.41, 1.48, -2.8, 0.0, 1.9], "optB88-vdW": [0.32, 1.36, -1.5, 1.1, 2.8], "RPBE": [0.26, 1.31, -0.9, 1.5, 3.2], "bonds_at_the_saddle": "C–C 2.12 Å", "log10_prefactor": 13.0}, {"step": "CHC* + H* → C2H2*", "times": "2", "rev-vdW-DF2": [0.07, 0.75, 5.4, 6.8, 7.8], "r²SCAN+rVV10": [0.15, 0.8, 4.9, 6.4, 7.5], "optB88-vdW": [0.02, 0.75, 5.4, 6.9, 7.8], "RPBE": [0.01, 0.74, 5.5, 6.9, 7.9], "bonds_at_the_saddle": "C–H 1.59 Å", "log10_prefactor": 13.4}, {"step": "C2H2* → C2H2(g)", "times": "2", "rev-vdW-DF2": [3.22, 3.22, -17.1, -11.2, -7.1], "r²SCAN+rVV10": [3.5, 3.5, -20.1, -13.7, -9.2], "optB88-vdW": [3.0, 3.0, -14.8, -9.3, -5.5], "RPBE": [2.42, 2.42, -8.7, -4.2, -1.1], "log10_prefactor": 17.1}, {"step": "2 H* → H2*, with no saddle by assumption", "note": "Many starts of H2* fell apart as they relaxed on the learned potential PET-MAD, so the simulation lets it split and rejoin with no saddle, beside any path that has one. DFT didn't test that.", "reaction_energy_eV": {"rev-vdW-DF2": 0.71, "r²SCAN+rVV10": 0.77, "optB88-vdW": 0.67, "RPBE": 0.66}}, {"step": "H2* → H2(g)", "rev-vdW-DF2": [0.52, 0.52, 9.1, 9.9, 10.5], "r²SCAN+rVV10": [0.69, 0.69, 7.3, 8.5, 9.3], "optB88-vdW": [0.44, 0.44, 9.9, 10.6, 11.1], "RPBE": [0.28, 0.28, 11.6, 12.0, 12.3], "log10_prefactor": 14.5}, {"step": "Ru* → Ru(s)", "reaction_energy_eV": {"rev-vdW-DF2": -1.34, "r²SCAN+rVV10": -1.37, "optB88-vdW": -1.26, "RPBE": -1.24}}]}]}, "competing_reactions": {"fastest_steps_of_each_reactant_and_ligand": {"Ru(tmm)(CO)3*": [{"step": "Ru(tmm)(CO)3* → Ru(CH2C(CH)CH2)(CO)3* + H*", "rev-vdW-DF2": [-0.92, 0.36, 10.1, 10.5, 10.9], "r²SCAN+rVV10": [-1.0, 0.38, 9.9, 10.4, 10.8], "optB88-vdW": [-0.76, 0.49, 8.8, 9.5, 10.0], "RPBE": [-0.58, 0.59, 7.6, 8.5, 9.2], "bonds_at_the_saddle": "C–H 1.55 Å", "log10_prefactor": 13.7}, {"step": "Ru(tmm)(CO)3* → Ru(tmm)(CO)2* + CO*", "values": "as above"}, {"step": "Ru(tmm)(CO)3* → Ru(CO)3* + tmm*", "note": "Its top is the highest of several saddles.", "rev-vdW-DF2": [-1.14, 0.41, 8.4, 9.1, 9.6], "r²SCAN+rVV10": [-1.18, 0.39, 8.6, 9.3, 9.7], "optB88-vdW": [-1.15, 0.49, 7.6, 8.4, 9.0], "RPBE": [-1.01, 0.68, 5.6, 6.8, 7.6], "bonds_at_the_saddle": "Ru–C 2.17 Å", "log10_prefactor": 12.7}, {"step": "Ru(tmm)(CO)3* → Ru(tmm)(CO)3(g)", "rev-vdW-DF2": [3.4, 3.4, -18.3, -12.0, -7.5], "r²SCAN+rVV10": [4.0, 4.0, -24.7, -17.2, -12.0], "optB88-vdW": [3.22, 3.22, -16.4, -10.3, -6.1], "RPBE": [1.07, 1.07, 6.5, 8.5, 9.9], "log10_prefactor": 17.9}], "(CH3)3CNH2*": [{"step": "(CH3)3CNH2* → CH3C(CH2)(CH3)NH2* + H*", "rev-vdW-DF2": [-0.31, 0.57, 7.8, 8.6, 9.2], "r²SCAN+rVV10": [-0.42, 0.56, 7.9, 8.7, 9.3], "optB88-vdW": [-0.15, 0.69, 6.5, 7.5, 8.3], "RPBE": [0.06, 0.85, 4.8, 6.2, 7.1], "bonds_at_the_saddle": "C–H 1.55 Å", "log10_prefactor": 13.6}, {"step": "(CH3)3CNH2* → (CH3)3CNH2(g)", "rev-vdW-DF2": [1.44, 1.44, 2.4, 4.9, 6.7], "r²SCAN+rVV10": [1.65, 1.65, 0.2, 3.1, 5.1], "optB88-vdW": [1.48, 1.48, 1.9, 4.5, 6.3], "RPBE": [0.3, 0.3, 13.0, 13.1, 13.1], "log10_prefactor": 17.6}], "tmm*": [{"step": "tmm* → CH2C(CH)CH2* + H*", "rev-vdW-DF2": [0.2, 0.77, 6.4, 7.6, 8.4], "r²SCAN+rVV10": [0.14, 0.75, 6.6, 7.7, 8.5], "optB88-vdW": [0.34, 0.91, 5.0, 6.4, 7.4], "RPBE": [0.33, 0.88, 5.2, 6.6, 7.6], "bonds_at_the_saddle": "C–H 1.60 Å", "log10_prefactor": 14.4}], "CO*": [{"step": "CO* → CO(g)", "values": "as above"}, {"step": "CO* → C* + O*", "rev-vdW-DF2": [-0.25, 2.03, -8.7, -5.1, -2.5], "r²SCAN+rVV10": [-0.44, 2.07, -9.1, -5.4, -2.8], "optB88-vdW": [-0.18, 2.13, -9.8, -5.9, -3.2], "RPBE": [0.21, 2.42, -12.9, -8.5, -5.4], "bonds_at_the_saddle": "C–O 1.77 Å", "log10_prefactor": 12.8}]}, "the_precursor_alone": {"about": "One dose and purge of the precursor on the clean face at 400 °C, in rev-vdW-DF2's simulation.", "gases_given_off_less_taken_up_per_nm2": {"CO(g)": 13, "H2(g)": 10, "Ru(tmm)(CO)3(g)": -4.3, "C2H2(g)": 2.2, "CH3CCH(g)": 0.023}, "left_on_each_nm2": {"C2*": 5.3, "CHC*": 0.43, "CH2CC*": 0.36, "CH*": 0.33, "C*": 0.052}, "one_of_its_routes": "Ru(tmm)(CO)3(g) → Ru(s) + C2H2(g) + 3 CO(g) + 2 H2(g) + C2*", "steps": [{"step": "Ru(tmm)(CO)3(g) → Ru(tmm)(CO)3*", "values": "as above"}, {"step": "Ru(tmm)(CO)3* → Ru(CH2C(CH)CH2)(CO)3* + H*", "values": "as above"}, {"step": "Ru(CH2C(CH)CH2)(CO)3* → Ru(CO)3* + CH2C(CH)CH2*", "note": "Its top isn't a converged saddle, but is held where a learned potential's was.", "rev-vdW-DF2": [-0.03, 0.51, 7.8, 8.9, 9.6], "r²SCAN+rVV10": [-0.03, 0.59, 7.0, 8.2, 9.0], "optB88-vdW": [-0.05, 0.41, 8.9, 9.8, 10.4], "RPBE": [-0.11, 0.17, 11.4, 11.8, 12.1], "log10_prefactor": 13.4}, {"step": "Ru(CO)3* → Ru(CO)2* + CO*", "note": "Its top isn't a converged saddle, but is held where a learned potential's was.", "rev-vdW-DF2": [-0.11, 0.21, 11.0, 11.3, 11.6], "r²SCAN+rVV10": [-0.18, 0.24, 10.7, 11.1, 11.4], "optB88-vdW": [-0.08, 0.23, 10.8, 11.2, 11.5], "RPBE": [-0.05, 0.26, 10.4, 10.9, 11.2], "log10_prefactor": 13.2}, {"step": "CH2C(CH)CH2* → CH2C(C)CH2* + H*", "values": "as above"}, {"step": "CH2C(C)CH2* → CH2C(C)CH* + H*", "values": "as above"}, {"step": "CH2C(C)CH* → CH2CC* + CH*", "values": "as above"}, {"step": "Ru(CO)2* → Ru(CO)* + CO*", "rev-vdW-DF2": [0.18, 0.41, 9.1, 9.9, 10.5], "r²SCAN+rVV10": [0.25, 0.51, 8.0, 9.0, 9.7], "optB88-vdW": [0.07, 0.33, 10.0, 10.6, 11.1], "RPBE": [-0.23, 0.13, 12.1, 12.4, 12.6], "bonds_at_the_saddle": "Ru–O 3.27 Å", "log10_prefactor": 13.5}, {"step": "CH2CC* → CH2C* + C*", "values": "as above"}, {"step": "Ru(CO)* → Ru* + CO*", "rev-vdW-DF2": [-0.19, 0.27, 10.0, 10.5, 10.9], "r²SCAN+rVV10": [-0.21, 0.27, 9.9, 10.5, 10.8], "optB88-vdW": [-0.22, 0.26, 10.1, 10.5, 10.9], "RPBE": [-0.22, 0.31, 9.6, 10.2, 10.6], "bonds_at_the_saddle": "Ru–C 2.84 Å", "log10_prefactor": 12.9}, {"step": "CH2C* → CHC* + H*", "values": "as above"}, {"step": "CHC* → C2* + H*", "rev-vdW-DF2": [0.48, 1.31, 0.7, 2.9, 4.5], "r²SCAN+rVV10": [0.42, 1.31, 0.7, 2.9, 4.5], "optB88-vdW": [0.52, 1.35, 0.3, 2.6, 4.2], "RPBE": [0.55, 1.37, 0.0, 2.4, 4.0], "bonds_at_the_saddle": "C–H 1.60 Å", "log10_prefactor": 14.4}, {"step": "CO* → CO(g)", "times": "3", "values": "as above"}, {"step": "C* + H* → CH*", "rev-vdW-DF2": [-0.05, 0.79, 4.9, 6.4, 7.5], "r²SCAN+rVV10": [0.04, 0.86, 4.2, 5.8, 7.0], "optB88-vdW": [-0.11, 0.79, 5.0, 6.4, 7.5], "RPBE": [-0.12, 0.78, 5.1, 6.6, 7.6], "bonds_at_the_saddle": "C–H 1.62 Å", "log10_prefactor": 13.4}, {"step": "2 CH* → C2H2*", "rev-vdW-DF2": [0.42, 1.22, -0.2, 2.1, 3.7], "r²SCAN+rVV10": [0.53, 1.34, -1.6, 1.0, 2.7], "optB88-vdW": [0.45, 1.23, -0.4, 2.0, 3.6], "RPBE": [0.38, 1.17, 0.3, 2.5, 4.1], "bonds_at_the_saddle": "C–C 2.09 Å", "log10_prefactor": 12.8}, {"step": "C2H2* → C2H2(g)", "values": "as above"}, {"step": "2 H* → H2*, with no saddle by assumption", "times": "2", "values": "as above"}, {"step": "H2* → H2(g)", "times": "2", "values": "as above"}, {"step": "Ru* → Ru(s)", "values": "as above"}]}, "by_thermodynamics": {"about": "Each reactant's most favourable overall reaction by itself or with the film, whatever its rate, among the calculated solids and this network's gases, by rev-vdW-DF2's free energy at 300 °C.", "Ru(tmm)(CO)3": {"reaction": "Ru(tmm)(CO)3(g) → Ru(s) + 4 C(s) + 3/2 CO2(g) + 3/2 CH4(g)", "electronic energy, and free energy at 200, 300 and 400 °C with each gas at 1 bar, in eV": {"rev-vdW-DF2": [-3.36, -4.34, -4.53, -4.72], "r²SCAN+rVV10": [-3.42, -4.4, -4.59, -4.78], "optB88-vdW": [-3.28, -4.26, -4.45, -4.64], "RPBE": [-2.65, -3.63, -3.83, -4.01]}, "agreement": "The functionals agree on the sign at 300 °C, where they differ by up to 0.76 eV, or 17% of its mean size."}, "(CH3)3CNH2": {"reaction": "(CH3)3CNH2(g) → 5/4 C(s) + 1/2 N2(g) + 11/4 CH4(g)", "electronic energy, and free energy at 200, 300 and 400 °C with each gas at 1 bar, in eV": {"rev-vdW-DF2": [-0.53, -2.19, -2.48, -2.77], "r²SCAN+rVV10": [-0.49, -2.15, -2.44, -2.73], "optB88-vdW": [-0.62, -2.29, -2.58, -2.87], "RPBE": [-0.92, -2.58, -2.88, -3.17]}, "agreement": "The functionals agree on the sign at 300 °C, where they differ by up to 0.44 eV, or 17% of its mean size."}}, "decomposition_in_the_gas": {"method": "Single points in Gaussian bases in our DFT code, on PBE0-D3(BJ) structures, for the single steps that a search with the learned potential OrbMol-v2 found likeliest. Saddles have transition-state theory's rates, and bonds that break without one a ceiling, from rejoining at every collision. The rates are for 10 Pa of the vapour in 100 Pa of N2, and are forward ones alone, so less is lost where the products rejoin. Surfaces, chains and routes of several steps aren't counted, and can be far faster. Against 5 measured rates of silanes' and aluminium alkyls' eliminations at high pressure, the rates were off by a mean factor of 18.1 in ωB97M-V, 19.8 in PBE0-D3(BJ) and 86.0 in r²SCAN-D4. As free-energy barriers, in ωB97M-V, 8 differences between them of over 0.2 eV (0.68 on average) were 29% off, and 100% had the right sign. So ωB97M-V missed our pass mark (tenfold, with differences under 50% off and 85% right in sign). No transition metal's rate was checked, nor the slowing at low pressure. These rates aren't in the simulation.", "Ru(tmm)(CO)3": {"fastest_at_400_°C": "Ru(tmm)(CO)3 → Ru(tmm)(CO)2 + CO", "log10 of a ceiling on the calculated channels' forward rate per second at 200, 300 and 400 °C": {"ωB97M-V": [-0.9, 2.5, 4.6], "PBE0-D3(BJ)": [-3.2, 0.6, 3.2], "r²SCAN-D4": [-3.7, 0.2, 2.9], "ωB97M(2)": [-2.6, 1.1, 3.6], "CCSD(T)": [-1.5, 2.0, 4.3]}}, "(CH3)3CNH2": {"fastest_at_400_°C": "(CH3)3CNH2 → CH3C(CH3)NH2 + CH3", "log10 of a ceiling on the calculated channels' forward rate per second at 200, 300 and 400 °C": {"ωB97M-V": [-17.9, -11.6, -7.0], "PBE0-D3(BJ)": [-16.1, -9.9, -5.6], "r²SCAN-D4": [-13.8, -7.9, -3.9], "ωB97M(2)": [-18.6, -12.3, -7.6], "CCSD(T)": [-18.3, -11.8, -7.1]}}}}, "simulated_growth": {"about": "Simulated every 25 °C. Growth is the metal's atoms a nm² in the last cycle, and counts from 0.15. It's unlimited, as in chemical vapour deposition, if it's over 30 or if a dose of the precursor by itself still deposits over a quarter as much after 200 to 1,900 s of it, on the shared steps, which lack any traps or routes that this cycle's add. That deposit may then still be changing, by tenfold or more. What one reactant deposits otherwise is named at about that share, and etching is a net loss of the metal. Such rates assume an endless supply of gas. Self-limited growth needn't be saturated, since the cycle may clear the residues that stop a reactant by itself. A window is where growth is self-limited, the metal's share of the deposit is within 9 at.% of the film's, the precursor doesn't go on depositing with its residues, and no foreign solid is named. One is named only if it's favoured at the end of every dose (in unlimited growth, of the precursor's), among the elements and the incomplete set of compounds, nearly all binary, that were calculated. The face also has to hold over one atom a nm² of each of its foreign elements, even if only in whole ligands, so a solid may be favoured within a window too. Of several, the one that gains most for each of its atoms is named, though another may be more stable. All four functionals put every checked deposition from a halide, a carbonyl or RuO4 too far uphill, by about half of its enthalpy's mean size, so a lack of growth, or etching, may be false even where they agree.", "doubt": "The precursor's carbon has no sink in the model's main runs, so any that stays shuts the face, and limits the growth by assumption. A lack of deposition by the precursor alone, or a window's upper end, is therefore no sign that it's stable. In the other limit, if its carbon can also become graphite with no barrier, which may be too easy, the precursor alone first goes on depositing at 300 °C in rev-vdW-DF2. Only bare C atoms and chains become graphite, so any other fragments can jam the face, and delay that by over 100 K.", "rev-vdW-DF2": {"outcomes": {"50 to 325 °C": "no growth of Ru, with solid C favoured", "350 °C": "no growth of Ru, with solid C favoured; the precursor by itself deposits more if its residues can form RuC (which is unstable to its elements at 300 °C, and so stands for an impure film)", "375 to 650 °C": "unlimited growth, with solid C favoured; the precursor by itself deposits more if its residues can form RuC (which is unstable to its elements at 300 °C, and so stands for an impure film)"}, "°C": [100, 150, 200, 250, 300, 350, 400], "Ru in a cycle": [0, 0, 0, 0, 0.041, 0.13, 0.34], "Ru from the precursor alone, with no sink for its carbon": [0, 0, 0, 0, 0.01, 0.12, 0.43], "the same if its residues can form solids": [0, 0, 0.0057, 0, 0.0053, 0.26, 1.4], "Ru from the precursor alone, if its residues can form solids, and its carbon graphite, with no barrier": [0.018, 0, 0, 0, 5.3, 5.5, 9.0], "C left in broken ligands by its first dose": [8.2, 15, 16, 15, 15, 14, 13], "at_350_°C_where_the_cycles_give_no_growth": {"left_on_each_nm2": {"C2*": 5.9, "CHC*": 0.31, "CH*": 0.23, "CH2CC*": 0.21}, "most_limiting_step": "C2H2* → C2H2(g), in the dose and purge of Ru(tmm)(CO)3. Its barrier on the bare face is 3.22 eV. Made ten times faster both ways, it raises the growth a few cycles later from 0.13 to 1.6, the most of 16 tried that pile up no residue. Over the last 20 of 200 more cycles the mean growth is 1.6 with that haste, and 0.13 without."}}, "r²SCAN+rVV10": {"outcomes": {"50 to 350 °C": "no growth of Ru, with solid C favoured", "375 °C": "no growth of Ru, with solid C favoured; the precursor by itself deposits more if its residues can form RuC (which is unstable to its elements at 300 °C, and so stands for an impure film)", "400 to 650 °C": "unlimited growth, with solid C favoured; the precursor by itself deposits more if its residues can form RuC (which is unstable to its elements at 300 °C, and so stands for an impure film)"}, "°C": [100, 150, 200, 250, 300, 350, 400], "Ru in a cycle": [0, 0, 0, 0, 0.011, 0.072, 0.18], "Ru from the precursor alone, with no sink for its carbon": [0.014, 0, 0, 0, 0, 0.042, 0.21], "the same if its residues can form solids": [0.014, 0, 0, 0, 0, 0.067, 0.51], "Ru from the precursor alone, if its residues can form solids, and its carbon graphite, with no barrier": [0.015, 0, 0, 0, 0.0056, 5.4, 6.0], "C left in broken ligands by its first dose": [7.9, 11, 16, 16, 15, 15, 14], "at_375_°C_where_the_cycles_give_no_growth": {"left_on_each_nm2": {"C2*": 5.7, "CH2CC*": 0.35, "CHC*": 0.33, "CH*": 0.27}, "most_limiting_step": "C2H2* → C2H2(g), in the dose and purge of Ru(tmm)(CO)3. Its barrier on the bare face is 3.50 eV. Made ten times faster both ways, it raises the growth a few cycles later from 0.12 to 1.2, the most of 16 tried that pile up no residue. Over the last 20 of 200 more cycles the mean growth is 1.2 with that haste, and 0.12 without."}}, "optB88-vdW": {"outcomes": {"50 to 275 °C": "no growth of Ru, with solid C favoured", "300 °C": "self-limited growth, with solid C favoured", "325 to 350 °C": "unlimited growth, with solid C favoured", "375 to 650 °C": "unlimited growth, with solid C favoured; the precursor by itself deposits more if its residues can form RuC (which is unstable to its elements at 300 °C, and so stands for an impure film)"}, "°C": [100, 150, 200, 250, 300, 350, 400], "Ru in a cycle": [0, 0, 0, 0.019, 0.24, 1.7, 4.4], "Ru from the precursor alone, with no sink for its carbon": [0, 0, 0, 0.0052, 0.024, 0.96, 3.9], "the same if its residues can form solids": [0, 0, 0.006, 0, 0.047, 1.1, 6.3], "Ru from the precursor alone, if its residues can form solids, and its carbon graphite, with no barrier": [0, 0, 0, 0, 5.2, 5.5, 10], "still_changing_in_the_last_cycle": "75 °C", "C left in broken ligands by its first dose": [8.3, 16, 15, 15, 15, 14, 12], "at_275_°C_where_the_cycles_give_no_growth": {"left_on_each_nm2": {"CH2CC*": 3.5, "C2*": 1.2, "CH*": 0.47, "CHC*": 0.41}, "most_limiting_step": "C2H2* → C2H2(g), in the dose and purge of Ru(tmm)(CO)3. Its barrier on the bare face is 3.00 eV. Made ten times faster both ways, it raises the growth a few cycles later from 0.074 to 0.25, the most of 14 tried that pile up no residue. Over the last 20 of 200 more cycles the mean growth is 0.23 with that haste, and 0.074 without."}}, "RPBE": {"outcomes": {"50 to 650 °C": "no growth of Ru, with solid C favoured"}, "°C": [100, 150, 200, 250, 300, 350, 400], "Ru in a cycle": [0, 0, 0, 0, 0, 0, 0], "Ru from the precursor alone, with no sink for its carbon": [0, 0, 0, 0, 0, 0, 0], "Ru from the precursor alone, if its residues can form solids, and its carbon graphite, with no barrier": [0, 0, 5.4, 58, 910, 3600, 4700], "C left in broken ligands by its first dose": [5.5, 9.5, 9.1, 7.7, 5.0, 4.2, 4.2], "at_400_°C_where_the_cycles_give_no_growth": {"left_on_each_nm2": {"C*": 2.3, "C2*": 2.0}, "most_limiting_step": "The face is still slowly filling with C, of which the doses remove less than they bring."}}, "rev-vdW-DF2, if every adsorbate crowds every other": {"50 to 300 °C": "no growth of Ru, with solid C favoured", "325 to 650 °C": "unlimited growth, with solid C favoured; the precursor by itself deposits more if its residues can form RuC (which is unstable to its elements at 300 °C, and so stands for an impure film)"}}, "one_simulated_cycle": {"about": "Cycle 100 of rev-vdW-DF2's simulation at 375 °C, on each nm². Only the largest amounts are given.", "doses": [{"dose": "Ru(tmm)(CO)3", "gases_given_off_less_taken_up": {"CO(g)": 0.61, "C2H2(g)": 0.32, "Ru(tmm)(CO)3(g)": -0.2, "H2(g)": 0.11}, "left_after_its_purge": {"C2*": 6.1, "CHC*": 0.24, "CH*": 0.18, "CH2CC*": 0.15}}, {"dose": "(CH3)3CNH2", "gases_given_off_less_taken_up": {"H2(g)": 0.092, "C2H2(g)": 0.091}, "left_after_its_purge": {"C2*": 6.3, "CHC*": 0.16, "CH*": 0.12}}]}, "simulated_window_up_to_400_°C": {"rev-vdW-DF2": "none", "r²SCAN+rVV10": "none", "optB88-vdW": "none", "RPBE": "none", "agreement": "No functional has one.", "rev-vdW-DF2, if every adsorbate crowds every other": "none", "self-limited growth, without the window's other conditions": {"rev-vdW-DF2": "none", "r²SCAN+rVV10": "none", "optB88-vdW": "300 °C", "RPBE": "none"}}}